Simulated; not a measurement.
{"formula": "TiAl", "space_group": "P4/mmm", "property": "dilute substitutional solute", "of": {"solute": "Ni"}, "method": {"name": "r²SCAN supercell, relaxed in a fixed cell and corrected for its strain", "program": "dft", "known_error": "In pure non-magnetic metals, plain r²SCAN missed 22 measured heats of solution by 0.13 eV on average and up to 0.5, 32 changes of volume by 0.6 Å³ and up to 3.8, with transition metals' the worst, and 18 bindings with a vacancy by 0.07 eV and up to 0.2, and all three heats at saturation were 0.3 to 0.7 eV too high; no compound was checked; no magnet was checked in this functional."}, "notes": ["Those differ slightly, which adds to the error of any difference between the runs, and can by itself fail a check.", "One atom of Ni took the place of one of Al or Ti in an antiferromagnetic supercell of 48 atoms that repeats every 9.4 Å, and the atoms were relaxed in the fixed cell. Each of two unlike sites was calculated.", "No site between the atoms was calculated. Each relaxation kept its starting symmetry, so a lower form with less would have been missed. Zero-point motion and the entropy of vibrations are left out."], "caution": "The crystal's structure or ground state is in some doubt; see the notes after the results.", "structure": {"cell": {"a": 2.81, "c": 4.075}, "sites": [["Ti", "1a", 0, 0, 0], ["Al", "1d", 0.5, 0.5, 0.5]], "relaxed_in": "r²SCAN", "starting_structure": "a calculated one from the Materials Project"}, "values": {"replaces": "Al", "heat_of_solution_from_its_element_eV": -0.45, "chemical_potential_of_the_replaced_atom_for_that_heat_from_its_element_eV": -0.74, "heat_of_solution_at_saturation_eV": 0.39, "change_of_volume_Å3_per_solute_atom": -4.6}, "ground_state": {"method": "r²SCAN", "program": "dft", "energy_above_hull_meV_per_atom": 0, "magnetic_order": "antiferromagnetic", "kind_of_order_is_decided_in_this_method": false}, "notes_on_the_results": {"notes": ["Its heat of solution on Al is −0.45 eV, counted from ferromagnetic fcc Ni (space group Fm-3m), so dissolving it gives off heat. That is for the growth of the host that favours the solute most, with a chemical potential, counted from the element at 0 K, of −0.74 eV for Al, in equilibrium with solid Ti₃Al from the Materials Project. It would be 0.14 eV on Ti, in the growth that favours each. So those differences aren't site preferences. In a growth in which the host is poorest in Al, the Ni prefers the site of Al to that of Ti by 0.82 eV. In a growth in which the host is poorest in Ti, the Ni prefers the site of Al to that of Ti by 0.37 eV. At saturation the heat on Al is 0.39 eV, with chemical potentials, counted from the elements at 0 K, of −0.84 eV for Ni and −0.74 eV for Al, in equilibrium with solid Ti₃Al from the Materials Project and solid TiNiAl (structure by analogy). That heat depends on how stable solid TiNiAl really is, for which only a predicted structure was used. The higher that is, the less dissolves.", "Relaxing moves the nearest atoms: 4 Al by 0.10 Å inwards on average; 8 Ti by 0.02 Å inwards on average. By the cell's stress and the host's bulk modulus, each atom of Ni would shrink the crystal by 4.6 Å³, or 28% of a mean atom's volume. The Ni has next to no moment.", "The remaining notes are on the crystal's structure and ground state.", "The magnetic order is undecided, since the lowest states are too close to rank with confidence. Only some starts reach its moments, and DFT often gives such a metal moments that the real one lacks, so this one's may not be real."]}, "run_times": {"this_property": ["Choice of a supercell: 3 s on 16 vCPUs (AMD EPYC).", "r²SCAN single point, 5 runs (spin-polarised): from 29 s (4 atoms, 2,520 k-points) to 7.6 min (48 atoms, 210 k-points) on 16 vCPUs (AMD EPYC), summing to 10 min.", "r²SCAN relaxation in a fixed cell, 4 runs (48 atoms, 3×3×3 k-mesh, spin-polarised): from 69 s to 2.2 min (both of those: 4 steps) on 16 vCPUs (AMD EPYC), summing to 7.1 min.", "r²SCAN single point, 4 runs (48 atoms, spin-polarised): from 1.9 min (3×3×3 k-mesh) to 3.2 h (210 k-points) on 16 vCPUs (AMD EPYC), summing to 4.2 h.", "r²SCAN relaxation in a fixed cell, with its SCF unconverged (48 atoms, 3×3×3 k-mesh, spin-polarised): 18 min on 16 vCPUs (AMD EPYC).", "r²SCAN relaxation in a fixed cell (48 atoms, 3×3×3 k-mesh, spin-polarised, 4 steps): 27 min on 32 vCPUs (AMD EPYC).", "Together these used 91 vCPU-hours.", "Its runs, timed or not, include those on the perfect crystal, but not any shared ones behind its elements' energies and its competing phases."]}}